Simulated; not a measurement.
{"formula": "CaLaMg2Co", "space_group": "P4/mmm", "property": "magnetic moments under pressure", "method": {"name": "r²SCAN, from cells of slightly less and more volume with the shape and atoms relaxed, at 0 K", "program": "dft", "known_error": "In our tests of r²SCAN on three strongly magnetic metals, the net moment's fall with pressure was within 12% of the measured one in two of them, but three times too small in YFe₂, and in 29 crystals whose d ln m/d ln V was 1 or more, another meta-GGA found no magnetic order in half, and typically differed by a factor of two in the rest."}, "notes": ["The remaining notes are on the crystal's structure and ground state.", "r²SCAN puts the magnetic metals Cr, Fe and Co too low in energy beside many of their compounds, so one that has been made can seem unstable, most of all where that element is among its competing phases.", "r²SCAN can give a metal moments that are too large, or that the real one lacks, and can choose the wrong order."], "values": {"log_moment_slope_with_log_volume": 3.15, "hydrostatic_bulk_modulus_GPa": 35.0}, "structure": {"cell": {"a": 5.244, "c": 4.963}, "sites": [["Ca", "1a", 0, 0, 0], ["La", "1c", 0.5, 0.5, 0], ["Mg", "2e", 0, 0.5, 0.5], ["Co", "1d", 0.5, 0.5, 0.5]], "relaxed_in": "r²SCAN", "starting_structure": "a calculated one from the Alexandria database"}, "ground_state": {"method": "r²SCAN", "program": "dft", "energy_above_hull_meV_per_atom": 122, "magnetic_order": "antiferromagnetic"}, "notes_on_the_results": {"notes": ["With 2% less and more volume (steps of 0.02 in ln V), and the shape and atoms relaxed, in the same magnetic order, the pressure changes by +0.72 and −0.68 GPa, which is a bulk modulus of 35.0 GPa. Each 1% of volume changes a by 0.39% and c by 0.22%.", "The integral of the spin density's size, which is 0.25 μB per atom, changes by −6.70% when squeezed and by +5.91% when stretched, so d ln m/d ln V is 3.15."]}, "run_times": {"this_property": ["r²SCAN relaxation in a fixed cell, 5 runs (10 atoms, 7×7×7 k-mesh, spin-polarised, 1 step): 12 to 25 s each on 16 vCPUs (Intel Xeon), summing to 93 s."]}}